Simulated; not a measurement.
{"material": "CdI₂-type ZnBr₂ on ZrSe₂, antiparallel", "series": ["One layer on ZrSe₂, antiparallel, on a common lattice: the upper layer changes", "CdI₂-type ZnBr₂ on one layer, antiparallel, on a common lattice: the lower layer changes"], "method": "Plane-wave PAW DFT in VASP, with static nuclei and a dipole correction, for a free-standing stack. It's relaxed in r²SCAN+rVV10 at 480 eV and 12×12 k-points, and again in each of rev-vdW-DF2, optB86b-vdW and LDA, on that method's own lattice. The layers are strained to one lattice, at which their tensions cancel, so there is no moiré. HSE06-D3(BJ) gives single points on the r²SCAN+rVV10 structures, at 350 eV and 9×9 k-points. Levels are generalised Kohn–Sham ones, on the mesh and the lines of symmetry, or for HSE06 on its mesh and at the main method's edges and valleys. Spin–orbit coupling is left out unless it's named, and starts with spin were tried in r²SCAN+rVV10. Each layer's type of structure is assumed, and it may never have been made in that form. The whole upper layer is shifted along the cell's long diagonal, and at each shift only its mean place in the plane is held. Each stacking keeps its symmetry, which in the hollows is threefold. Barriers and stresses are read from a Fourier series through those energies and slopes. Real bilayers switch by moving their walls, so the barrier gives no coercive field. The FFT grids are set by hand, so that compared runs share them, and VASP warns wherever one is under its accurate size.", "definitions": "In the eclipsed stacking the facing anions lie over each other, and the hollow ones are a third and two thirds of the cell's long diagonal from it. A stacking's letters are its planes' sites from the bottom, with capitals for the anions and a space between layers. Two layers are parallel if the sites run the same way from the first plane of each to its second. The binding energy is against the layers alone on the same lattice, per area of one interface, and a spacing is between the facing planes of atoms. The potential's step is the electrostatic potential in the vacuum above less that below, and so is positive where the dipole points up. An electron's vacuum level is that much higher below than above. The polarisation is the dipole per area, which is ε₀ times the step. The moved electrons are those that cross the middle of a gap as the layers are put together.", "known_errors": ["Against measurements, r²SCAN+rVV10's mean absolute error, as a share of their mean, is 16% for the steps of BN's and four dichalcogenides' parallel stacks of 2 to 6 layers (chiefly Wang et al., arXiv:2108.07659, and Cao et al., arXiv:2407.20303; 14 values, mostly too low; 18% in changes between like cases, with 13 of 16 the right way; mark met); 2.8% for a BN bilayer's steps up to 1.7 GPa (arXiv:2609.30491; 5 values, mostly too high; 13% in changes between like cases, with 10 of 10 the right way; mark met); 6% for the splittings at K between the layers of WSe₂ (2 values; 36% in changes between like cases, with 1 of 1 the right way; mark met); 7% for bilayers' shear modes (10 values, mostly too low; 29% in changes between like cases, with 4 of 4 the right way; mark met); 6% for their breathing modes (7 values, mostly too low; 48% in changes between like cases, with 5 of 5 the right way; mark met); 51% for a shear wall's width in WS₂ (Weston et al., arXiv:1911.12664, who don't define it; 1 value, too high; mark missed); 0.3% for hexagonal layers' lattice constants, against their bulk crystals' (11 values, mostly too high; 2.2% in changes between like cases, with 53 of 53 the right way; mark met); 1.6% for the distances between layers' middles, against their bulk crystals' (13 values, mostly too high; 3.4% in changes between like cases, with 67 of 67 the right way; mark met). The marks are our own, and were set beforehand.", "Barriers and binding energies weren't checked against measurements. In an early sample of these bilayers, the bridge's energy differs from the RPA's by 6% (40 cases, and 30% at worst) in r²SCAN+rVV10, and by 77% (40 cases, mostly above, and 124% at worst) in HSE06-D3(BJ). Neither the RPA nor HSE06-D3(BJ) has its own spacings, on which that energy depends steeply.", "The LDA has no long-range dispersion. Its binding energies in an early sample of bilayers differ from r²SCAN+rVV10's by 34% (144 cases, mostly below, and 50% at worst).", "In an early sample, Quantum ESPRESSO differs from VASP by 7% (47 cases, mostly below, and at worst −9.9 against +1.9 mV) in the step, and 11% (56 cases, mostly below, and 18% at worst) in the bridge's energy. Each such percentage is the sum of the differences' sizes over the sum of the values'. A later case can differ by more than the sample's worst.", "A Janus layer's own step differs between the codes through Quantum ESPRESSO's potentials, which were made for PBE. In one MoSSe layer its step is 11% under VASP's with PseudoDojo's and 5% over with SG15's, while harder potentials move VASP's by under 2%.", "Band edges and gaps weren't checked against measurements. These methods' gaps, HSE06's included, are usually under a free layer's quasiparticle gap."], "doubts": ["Some of these results are doubtful; see the notes after them."], "layers_from_the_bottom": [{"layer": "ZrSe₂", "structure": "octahedral (T)", "r²SCAN+rVV10": {"own_lattice_constant_A": 3.791, "strain_percent": -0.73, "size_of_its_own_step_V": 0.0}}, {"layer": "CdI₂-type ZnBr₂", "structure": "octahedral (T)", "r²SCAN+rVV10": {"own_lattice_constant_A": 3.724, "strain_percent": 1.07, "size_of_its_own_step_V": 0.0}}], "symmetry": "The two hollow stackings aren't related by symmetry, so they can differ in energy, and their dipoles needn't be opposite.", "lattice_constant_A": {"r²SCAN+rVV10": 3.764, "rev-vdW-DF2": 3.759, "optB86b-vdW": 3.751, "LDA": 3.685}, "binding_energy_in_the_lower_hollow_meV_per_A2": {"r²SCAN+rVV10": 14.63, "LDA": 10.14}, "stackings": {"first hollow": {"sites": "AbC AcB", "spacing_A": {"r²SCAN+rVV10": 3.197, "rev-vdW-DF2": 3.131, "optB86b-vdW": 3.14, "LDA": 2.995}, "potential's_step_mV": {"r²SCAN+rVV10": 117.8, "rev-vdW-DF2": 141.7, "optB86b-vdW": 142.6, "LDA": 197.4, "HSE06-D3(BJ)": 91.9}, "upward_force_left_on_the_upper_layer_eV_per_A_per_cell": {"HSE06-D3(BJ)": -0.075}, "electrons_moved_up_1e12_per_cm2": {"r²SCAN+rVV10": [-2.82]}, "shear_mode_of_rigid_layers_per_cm": {"r²SCAN+rVV10": 15.0, "optB86b-vdW": 15.2, "LDA": 16.5}, "breathing_mode_of_rigid_layers_per_cm": {"r²SCAN+rVV10": 29.9, "rev-vdW-DF2": 30.7, "optB86b-vdW": 30.4, "LDA": 32.5}, "gap_eV": {"r²SCAN+rVV10": 0.746, "LDA": 0.167, "HSE06": 1.097}, "valence_and_conduction_edges_against_the_vacuum_above_eV": {"r²SCAN+rVV10": [-5.818, -5.072], "LDA": [-5.421, -5.254], "HSE06": [-6.032, -4.935]}, "their_places": {"r²SCAN+rVV10": ["Γ, with 100% and 0% on the layers from the bottom", "M, with 100% and 0% on the layers from the bottom"], "rev-vdW-DF2 with spin–orbit coupling": ["Γ, with 100% and 0% on the layers from the bottom", "M, with 99% and 1% on the layers from the bottom"], "HSE06": ["Γ, with 100% and 0% on the layers from the bottom", "M, with 100% and 0% on the layers from the bottom"]}}, "second hollow": {"sites": "AbC BaC", "energy_over_the_first_hollow_meV_per_cell": {"r²SCAN+rVV10": 9.44, "LDA": 16.12, "HSE06-D3(BJ)": 12.66}, "spacing_A": {"r²SCAN+rVV10": 3.263, "rev-vdW-DF2": 3.209, "optB86b-vdW": 3.211, "LDA": 3.097}, "potential's_step_mV": {"r²SCAN+rVV10": 57.6, "rev-vdW-DF2": 59.7, "optB86b-vdW": 61.3, "LDA": 75.5, "HSE06-D3(BJ)": 41.6}, "upward_force_left_on_the_upper_layer_eV_per_A_per_cell": {"HSE06-D3(BJ)": -0.074}, "electrons_moved_up_1e12_per_cm2": {"r²SCAN+rVV10": [-1.41]}, "shear_mode_of_rigid_layers_per_cm": {"r²SCAN+rVV10": 12.2, "optB86b-vdW": 12.1, "LDA": 11.5}, "breathing_mode_of_rigid_layers_per_cm": {"r²SCAN+rVV10": 29.1, "rev-vdW-DF2": 29.5, "optB86b-vdW": 29.7, "LDA": 30.2}, "gap_eV": {"r²SCAN+rVV10": 0.733, "LDA": 0.143, "HSE06": 1.086}, "valence_and_conduction_edges_against_the_vacuum_above_eV": {"r²SCAN+rVV10": [-5.867, -5.133], "LDA": [-5.521, -5.378], "HSE06": [-6.072, -4.986]}, "their_places": {"r²SCAN+rVV10": ["Γ, with 100% and 0% on the layers from the bottom", "M, with 99% and 1% on the layers from the bottom"], "rev-vdW-DF2 with spin–orbit coupling": ["Γ, with 100% and 0% on the layers from the bottom", "M, with 99% and 1% on the layers from the bottom"], "HSE06": ["Γ, with 100% and 0% on the layers from the bottom", "M, with 100% and 0% on the layers from the bottom"]}}, "bridge": {"sites": "midway between the hollows", "energy_over_the_first_hollow_meV_per_cell": {"r²SCAN+rVV10": 16.95, "LDA": 20.34, "HSE06-D3(BJ)": 23.63}, "spacing_A": {"r²SCAN+rVV10": 3.324, "LDA": 3.15}, "potential's_step_mV": {"r²SCAN+rVV10": 93.8, "LDA": 147.3, "HSE06-D3(BJ)": 72.3}, "upward_force_left_on_the_upper_layer_eV_per_A_per_cell": {"HSE06-D3(BJ)": -0.072}}, "eclipsed": {"sites": "AbC CbA", "energy_over_the_first_hollow_meV_per_cell": {"r²SCAN+rVV10": 65.85, "LDA": 60.35, "HSE06-D3(BJ)": 95.82}, "spacing_A": {"r²SCAN+rVV10": 3.798, "rev-vdW-DF2": 3.718, "optB86b-vdW": 3.713, "LDA": 3.628}, "potential's_step_mV": {"r²SCAN+rVV10": 99.9, "rev-vdW-DF2": 128.5, "optB86b-vdW": 130.7, "LDA": 166.9, "HSE06-D3(BJ)": 81.0}, "upward_force_left_on_the_upper_layer_eV_per_A_per_cell": {"HSE06-D3(BJ)": -0.068}}}, "sliding_between_the_hollows": {"change_in_the_step_from_the_first_to_the_second_mV": {"r²SCAN+rVV10": -60.2, "rev-vdW-DF2": -82.0, "optB86b-vdW": -81.2, "LDA": -122.0, "HSE06-D3(BJ)": -50.4}, "half_the_change_in_polarisation_pC_per_m": {"r²SCAN+rVV10": 0.266, "rev-vdW-DF2": 0.363, "optB86b-vdW": 0.36, "LDA": 0.54, "HSE06-D3(BJ)": 0.223}, "methods_agree_on_that_change's_sign": "yes", "methods_agree_on_the_lower_hollow": "yes", "barrier_from_the_lower_hollow_meV_per_cell": {"r²SCAN+rVV10": 17.33, "LDA": 21.37}, "barrier_from_the_lower_hollow_meV_per_A2": {"r²SCAN+rVV10": 1.413, "LDA": 1.817}, "barrier_from_the_higher_hollow_meV_per_cell": {"r²SCAN+rVV10": 7.9, "LDA": 5.26}, "largest_shear_stress_out_of_the_lower_hollow_MPa": {"r²SCAN+rVV10": 300.0, "LDA": 373.0}}, "r²SCAN+rVV10_along_the_long_diagonal": {"shift_from_the_eclipsed_stacking_A": [0.0, 1.086, 2.173, 2.716, 3.259, 3.803, 4.346, 5.432], "energy_meV_per_cell": [65.85, 41.45, 0.0, 8.71, 16.95, 14.48, 9.44, 42.7], "spacing_A": [3.798, 3.542, 3.197, 3.265, 3.324, 3.308, 3.263, 3.556], "potential's_step_mV": [99.9, 113.2, 117.8, 110.9, 93.8, 70.3, 57.6, 96.6]}, "r²SCAN+rVV10_structure_in_the_first_hollow": {"cell_A": [[3.2595, -1.8819, 0.0], [3.2595, 1.8819, 0.0], [0.0, 0.0, 24.0]], "fractional_positions": {"Se": "0.0000 0.0000 0.3065; 0.6667 0.6667 0.4382", "Zr": "0.3333 0.3333 0.3724", "Br": "0.0000 0.0000 0.5714; 0.3333 0.3333 0.6935", "Zn": "0.6667 0.6667 0.6324"}}, "notes_on_the_results": {"doubts": ["In LDA the gap in the second hollow is under 0.15 eV, or closed (bands that overlap can show as a negative gap, or as a small positive one). So small a gap is rough, since the k-mesh and the smearing can move it by a few hundredths of an eV or more.", "In r²SCAN+rVV10 a smooth curve misses the calculated energies or slopes by over 5% of the barrier, so what is read from that curve is rough. r²SCAN+rVV10's curve is instead drawn through its energies alone, since its forces can ripple across the FFT grid."]}, "run_times": ["r²SCAN+rVV10 relaxation in VASP, 12 runs (3 atoms): 80 to 543 s each on 8 vCPUs (AMD EPYC, Intel Xeon).", "r²SCAN+rVV10 relaxation in VASP, 9 runs (6 atoms): 185 to 1,896 s each on 16 vCPUs (AMD EPYC, Intel Xeon).", "r²SCAN+rVV10 single point and bands in VASP, 2 runs (6 atoms): 252 to 621 s each on 16 vCPUs (AMD EPYC, Intel Xeon).", "r²SCAN+rVV10 single points in VASP, 2 runs (6 atoms): 581 to 698 s each on 16 vCPUs (AMD EPYC, Intel Xeon).", "rev-vdW-DF2 relaxation in VASP, 13 runs (3 to 6 atoms): 61 to 381 s each on 8 vCPUs (AMD EPYC, Intel Xeon).", "rev-vdW-DF2 relaxation in VASP, 5 runs (6 atoms): 262 to 559 s each on 16 vCPUs (AMD EPYC, Intel Xeon).", "rev-vdW-DF2 single point and bands in VASP, 2 runs (6 atoms): 158 to 173 s each on 16 vCPUs (AMD EPYC).", "rev-vdW-DF2 single point and bands with spin–orbit coupling in VASP, 2 runs (6 atoms): 581 to 701 s each on 32 vCPUs (AMD EPYC, Intel Xeon).", "rev-vdW-DF2 single points in VASP, 2 runs (6 atoms): 404 to 569 s each on 8 vCPUs (AMD EPYC, Intel Xeon).", "optB86b-vdW relaxation in VASP, 13 runs (3 to 6 atoms): 51 to 346 s each on 8 vCPUs (AMD EPYC, Intel Xeon).", "optB86b-vdW relaxation in VASP, 5 runs (6 atoms): 165 to 554 s each on 16 vCPUs (AMD EPYC, Intel Xeon).", "optB86b-vdW single point and bands in VASP, 2 runs (6 atoms): 157 to 275 s each on 16 vCPUs (AMD EPYC).", "optB86b-vdW single points in VASP, 2 runs (6 atoms): 506 to 621 s each on 8 vCPUs (AMD EPYC).", "LDA relaxation in VASP, 13 runs (3 to 6 atoms): 21 to 321 s each on 8 vCPUs (AMD EPYC, Intel Xeon).", "LDA relaxation in VASP, 5 runs (6 atoms): 348 to 625 s each on 16 vCPUs (AMD EPYC, Intel Xeon).", "LDA single point and bands in VASP, 2 runs (6 atoms): 106 to 120 s each on 16 vCPUs (AMD EPYC).", "LDA single points in VASP, 2 runs (6 atoms): 399 to 625 s each on 8 vCPUs (AMD EPYC).", "HSE06-D3(BJ) single point in VASP, 4 runs (6 atoms): 667 to 1,556 s each on 32 vCPUs (AMD EPYC, Intel Xeon).", "r²SCAN+rVV10 single points with spin in VASP, 2 runs (6 atoms): 460 to 573 s each on 16 vCPUs (AMD EPYC).", "r²SCAN+rVV10 single points of the layers, together and alone, in VASP, 2 runs (6 atoms): 243 to 334 s each on 16 vCPUs (AMD EPYC).", "r²SCAN+rVV10 relaxation in VASP (6 atoms): 432 s on 32 vCPUs (AMD EPYC)."]}